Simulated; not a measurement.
{"formula": "AgTeSe2", "space_group": "I4/mmm", "property": "relaxed structure and formation energy", "method": {"name": "r²SCAN", "program": "dft", "known_error": "On compounds other than oxides and halides in our tests, it missed measured formation enthalpies by 0.06 eV per atom and volumes by 1.6% on average. Its competing phases and elements may have used any of our builds. Put on one zero, their energies agreed within 0.13 meV per atom in nine of ten, but about one magnetic run in fifty ended in another state."}, "notes": ["A learned potential took the relaxation's first steps, and DFT finished it. No distortion of lower symmetry was looked for, except any that an order of spins or orbitals brings, so the crystal may be unstable against one.", "The values with spin–orbit coupling rest on a further run, with no atom moved. All the others leave it out.", "The hull is built from a list of measured and predicted phases of these elements, in the same method. Most of those were relaxed by a learned potential and then loosely by DFT, which in a few left the potential's cell as it was.", "In our tests the cohesive energies of 22 transition metals missed by 0.4 eV per atom on average, and a compound carries its elements' errors in proportion.", "The states at the Fermi level are averaged over about 0.1 eV.", "The formation energy is relative to fcc Ag, trigonal Te and trigonal Se."], "values": {"formation_energy_eV_per_atom": 0.001, "energy_above_hull_meV_per_atom": 68, "cohesive_energy_eV_per_atom": 2.55, "band_gap_eV": 0.0, "states_at_fermi_level_per_eV_per_atom": 0.57, "unenhanced_sommerfeld_coefficient_mJ_per_K2_per_mol_of_atoms": 1.35, "density_g_per_cm3": 6.94, "volume_Å3_per_atom": 23.54, "magnetic_order": "none", "formation_energy_with_spin_orbit_eV_per_atom": 0.003, "band_gap_with_spin_orbit_eV": 0.0, "states_at_fermi_level_with_spin_orbit_per_eV_per_atom": 0.57, "dimensions_of_bonding": 3, "is_polar": false, "nearest_neighbours_Å": {"Ag–Te": 2.82, "Se–Se": 2.82}, "neighbours": {"Ag": "2 Te at 2.82 Å and 4 Se at 2.89 Å [AgTe₂Se₄ octahedron]", "Te": "2 Ag at 2.82 Å and 4 Se at 2.89 Å", "Se": "2 Se at 2.82 Å, 2 Ag at 2.89 Å and 2 Te at 2.89 Å"}, "lowest_mixture_of_other_formulas": [{"formula": "Ag2TeSe3", "space_group": "Cc", "share_of_atoms": 0.5, "formation_energy_eV_per_atom": -0.082, "structure_is_by_analogy": true}, {"formula": "AgSe2", "space_group": "Pnnm", "share_of_atoms": 0.25, "formation_energy_eV_per_atom": -0.088, "structure_is_by_analogy": true}, {"formula": "Te2Se", "space_group": "C2", "share_of_atoms": 0.25, "formation_energy_eV_per_atom": -0.015, "structure_is_from": "our own calculations"}], "energy_above_that_mixture_meV_per_atom": 68}, "structure": {"cell": {"a": 5.773, "c": 5.65}, "sites": [["Ag", "2a", 0, 0, 0], ["Te", "2b", 0, 0, 0.5], ["Se", "4c", 0, 0.5, 0]], "relaxed_in": "r²SCAN", "before_relaxation": {"source": "a calculated one from the Alexandria database", "space_group": "I4/mmm", "cell": {"a": 5.716, "c": 5.874}, "sites": [["Ag", "2a", 0, 0, 0], ["Te", "2b", 0, 0, 0.5], ["Se", "4c", 0, 0.5, 0]]}}, "notes_on_the_results": {"notes": ["Through its 4 Se, Ag shares edges with 4 Te, and corners with 4 Ag (Ag–Se–Ag 180°). Through its 4 Se, Te shares edges with 4 Ag, and corners with 4 Te (Te–Se–Te 180°).", "Another structure of this formula, one from Alexandria in space group P4/mmm, lies 18 meV per atom below the crystal. That structure has a formation energy of −0.017 eV per atom and 23.8 Å³ per atom, and is listed with 4 atoms in its primitive cell. On its own mesh of k-points, that structure's gap is zero in r²SCAN.", "No lower state came from starting with parallel spins."]}, "run_times": {"relaxation_and_ground_state": ["The learned potential PET-MAD, first guess at the structure, which DFT may not use (4 atoms): 19 s on 4 vCPUs (AMD EPYC).", "r²SCAN single point, 4 runs (4 atoms): from 5 s (7×7×7 k-mesh, light settings) to 8 s (7×7×7 k-mesh, spin-polarised, light settings) on 4 vCPUs, summing to 25 s.", "r²SCAN relaxation (4 atoms, 8×8×8 k-mesh, 5 steps): 12 s on 4 vCPUs (Intel Xeon).", "r²SCAN relaxation (4 atoms, 2,304 k-points, 5 steps): 10 s on 16 vCPUs (AMD EPYC).", "r²SCAN single point with band energies (4 atoms, 8×8×8 k-mesh, bands at 216 k-points): 11 s on 4 vCPUs (AMD EPYC).", "r²SCAN single point with density of states (4 atoms, 1,372 k-points): 19 s on 4 vCPUs (Intel Xeon).", "r²SCAN+SOC single point with density of states (4 atoms, 1,372 k-points): 19 s on 16 vCPUs (AMD EPYC).", "Together these used 13 vCPU-minutes."]}}